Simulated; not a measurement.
{"material": "amorphous B₄₆Si₄₀C₁₄ at 2.492 g/cm³", "family": "covalent amorphous films", "design": {"base": "B", "second": "C", "second_percent": 14, "third": "Si", "third_percent": 40, "fourth": null, "fourth_percent": 0, "packing": 102}, "nominal_atomic_percent": {"B": 46.0, "C": 14.0, "Si": 40.0}, "method": "One cell of this glass, which learned potentials quenched from the melt and DFT then relaxed. One cell's values scatter about the glass's. Springs hindered gas molecules from forming while it was hot, and where there is Si they also hinder any O from bonding to C or H. The density is an input. So fast a quench leaves far more dangling bonds than a real film has, and the composition may really crystallise or unmix. VASP then calculated the cells in r²SCAN+rVV10 at one k-point, without spin. A cell counts as relaxed if no force is over 0.15 eV/Å. A learned potential proposes how the ions follow a strain or a field, and directions in which it slides are pinned. That can leave one cell's modulus a fifth too high. The moduli are Voigt's averages, an upper bound. Neighbours are counted within 0.4 Å of the sum of their covalent radii but not across four-membered rings, and their means are over the atoms other than hydrogen. The mean bond length averages each kind of bond's median, and leaves out bonds to hydrogen. The formation energy is from the elements' crystals and molecules, whose runs had their own cutoff and k-meshes, with no correction. The electrons' responses are plain r²SCAN's. The spectrum is of independent electrons on a finer mesh, with the empty bands raised by HSE06's shift. The index is at 633 nm, from ε∞ in a finite field, with that spectrum's dispersion. A defect's absorption can pull a cell's index below √ε∞.", "check_against_measurements": {"summary": "Against measurements on deposited films, at their measured densities, this method's mean error, and its root-mean-square error in a change, were: Young's modulus 15% high and 31% (9 cases, and 4 with no value); index 31% high and 76% (10 cases, and 7 with no value); dielectric constant κ 4% low and 23% (13 cases, and 1 with no value). Over amorphous materials of all sorts, they were 1% high and 2% for 50 bond lengths, and 1% high and 13% for 53 coordination numbers. The index did no better than predicting no change. No formation energy or thermal conductivity was compared.", "properties": {"Young's modulus": {"bar": "missed, with an error in a change of 31%, against a bar of 22% and 143% for predicting no change", "least_change_taken_as_resolved": "37%"}, "dielectric constant κ": {"bar": "missed, with an error in a change of 23%, against a bar of 15% and 40% for predicting no change", "least_change_taken_as_resolved": "27%"}, "mean bond length": {"bar": "missed, with an error in a change of 2.7% among films, against a bar of 2% and 22% for predicting no change", "least_change_taken_as_resolved": "4%"}, "mean coordination number": {"bar": "missed, with an error in a change of 13% (15% among films), against a bar of 10% and 69% for predicting no change", "least_change_taken_as_resolved": "17%"}}, "failed": {"refractive index": "an error in a change of 76%, against a bar of 3.5% and 18% for predicting no change"}}, "atoms_in_the_cell": {"B": 46, "C": 14, "Si": 40}, "density_g_per_cm3": 2.492, "youngs_modulus_gpa": 190.382, "mean_coordination": 4.6, "mean_bond_length_angstrom": 1.968, "formation_energy_ev_per_atom": 0.33, "pressure_gpa": -2.326, "bulk_modulus_gpa": 123.733, "shear_modulus_gpa": 76.547, "hse06_gap_between_levels_at_gamma_ev": 0.225, "failures": ["It gave no response to a field. Its gap in r²SCAN is under 0.25 eV, which is too narrow for a finite field."], "structure_from_the_learned_potential": {"cubic_cell_side_angstrom": 10.603, "positions_angstrom": {"B": [[4.678, 6.119, 9.066], [1.696, 9.114, 6.552], [5.789, 9.38, 8.854], [1.369, 4.381, 1.226], [2.276, 4.69, 9.874], [3.401, 0.343, 10.403], [6.633, 3.947, 9.079], [8.137, 8.727, 1.567], [7.638, 7.857, 4.211], [3.18, 0.245, 2.278], [7.368, 9.172, 3.077], [2.942, 6.318, 9.212], [2.624, 1.434, 7.559], [0.688, 8.907, 1.072], [10.125, 4.427, 6.685], [1.407, 0.238, 7.225], [5.293, 5.11, 3.023], [4.348, 1.702, 4.664], [2.699, 9.407, 1.625], [7.307, 8.623, 8.805], [6.202, 5.154, 4.585], [8.399, 6.589, 3.234], [6.597, 6.508, 3.626], [5.509, 5.204, 6.192], [3.847, 5.371, 10.41], [4.288, 0.192, 3.724], [8.924, 8.246, 3.083], [3.333, 3.002, 4.301], [10.565, 4.983, 3.214], [9.007, 1.759, 6.626], [3.731, 3.625, 10.365], [10.321, 2.856, 6.008], [8.924, 9.973, 0.713], [4.799, 9.686, 10.419], [1.191, 9.429, 8.263], [6.032, 8.188, 3.654], [5.531, 1.384, 3.424], [0.106, 1.237, 6.482], [8.632, 3.399, 6.273], [10.58, 8.349, 9.084], [6.239, 8.758, 1.789], [3.09, 8.11, 5.992], [4.887, 0.499, 2.035], [0.53, 4.109, 10.359], [2.414, 3.245, 1.959], [5.035, 4.44, 9.441]], "C": [[9.832, 5.088, 10.177], [3.29, 9.275, 0.165], [3.643, 1.222, 1.114], [3.694, 2.759, 1.13], [0.521, 7.925, 10.51], [1.594, 8.52, 2.301], [10.381, 10.072, 1.485], [5.712, 10.111, 1.098], [0.781, 5.614, 1.998], [2.054, 2.761, 3.424], [8.811, 7.281, 1.722], [10.05, 7.231, 8.104], [5.82, 7.416, 1.009], [9.255, 5.451, 3.846]], "Si": [[7.318, 0.527, 3.757], [4.357, 6.258, 1.595], [3.015, 3.186, 8.497], [0.081, 9.269, 3.208], [0.863, 10.435, 5.167], [10.287, 6.512, 0.772], [1.776, 0.622, 9.252], [4.424, 1.582, 6.685], [0.005, 5.841, 5.308], [10.546, 7.947, 6.434], [2.18, 6.794, 2.549], [5.23, 3.74, 7.482], [6.968, 1.985, 9.435], [2.015, 5.144, 7.76], [7.414, 2.826, 1.3], [7.283, 0.477, 0.739], [8.947, 9.706, 9.324], [0.384, 3.23, 4.082], [4.049, 6.56, 7.106], [4.58, 9.043, 4.839], [7.997, 4.604, 10.512], [8.026, 4.161, 4.528], [10.332, 5.443, 8.391], [7.181, 6.243, 1.483], [7.473, 4.803, 7.315], [9.973, 1.194, 1.258], [0.153, 2.171, 9.918], [9.043, 1.295, 8.548], [7.789, 0.243, 6.019], [5.274, 3.112, 2.249], [8.866, 2.188, 3.07], [2.409, 6.524, 4.863], [2.204, 8.169, 9.651], [5.695, 10.038, 6.886], [8.179, 7.128, 7.798], [8.335, 8.555, 5.932], [4.082, 4.826, 4.712], [2.43, 1.003, 3.956], [5.799, 7.557, 9.752], [5.044, 0.675, 8.981]]}}, "structure_relaxed_by_dft": {"cubic_cell_side_angstrom": 10.603, "positions_angstrom": {"B": [[4.695, 6.103, 9.045], [1.647, 9.092, 6.526], [5.801, 9.414, 8.826], [1.388, 4.363, 1.277], [2.261, 4.648, 9.863], [3.415, 0.381, 10.351], [6.698, 3.908, 9.098], [8.134, 8.714, 1.57], [7.587, 7.815, 4.204], [3.196, 0.266, 2.263], [7.359, 9.178, 3.072], [2.974, 6.316, 9.157], [2.143, 1.641, 7.426], [0.696, 8.901, 1.076], [9.908, 4.463, 6.731], [1.442, 0.134, 7.224], [5.306, 5.133, 3.012], [4.306, 1.609, 4.795], [2.712, 9.442, 1.612], [7.344, 8.734, 8.679], [6.21, 5.153, 4.588], [8.397, 6.558, 3.251], [6.591, 6.482, 3.583], [5.529, 5.277, 6.215], [3.867, 5.337, 10.403], [4.271, 0.184, 3.785], [8.922, 8.219, 3.097], [3.408, 3.002, 4.36], [10.585, 4.996, 3.206], [9.143, 1.705, 6.587], [3.736, 3.582, 10.31], [10.315, 2.903, 5.954], [8.893, 9.928, 0.664], [4.782, 9.723, 10.43], [1.126, 9.432, 8.287], [6.006, 8.183, 3.619], [5.507, 1.413, 3.504], [0.395, 1.405, 6.528], [8.644, 3.31, 6.204], [0.032, 8.279, 9.104], [6.214, 8.781, 1.779], [3.044, 8.088, 5.975], [4.916, 0.471, 2.112], [0.576, 4.078, 10.419], [2.45, 3.277, 1.983], [5.107, 4.47, 9.493]], "C": [[9.817, 5.071, 10.229], [3.275, 9.3, 0.133], [3.564, 1.25, 1.096], [3.715, 2.743, 1.099], [0.549, 7.886, 10.538], [1.606, 8.569, 2.317], [10.337, 10.029, 1.461], [5.716, 10.167, 1.092], [0.814, 5.639, 2.021], [2.135, 2.79, 3.451], [8.814, 7.265, 1.738], [10.068, 7.18, 8.119], [5.821, 7.437, 0.94], [9.273, 5.437, 3.859]], "Si": [[7.325, 0.527, 3.766], [4.335, 6.266, 1.566], [2.894, 3.162, 8.457], [0.06, 9.275, 3.207], [0.826, 10.457, 5.151], [10.298, 6.488, 0.799], [1.798, 0.668, 9.224], [4.206, 1.614, 6.813], [10.568, 5.815, 5.325], [10.518, 7.913, 6.443], [2.184, 6.833, 2.533], [5.114, 3.833, 7.531], [7.004, 1.931, 9.331], [1.983, 5.175, 7.754], [7.494, 2.816, 1.405], [7.296, 0.541, 0.673], [9.042, 9.726, 9.248], [0.423, 3.234, 4.053], [4.02, 6.592, 7.05], [4.586, 9.01, 4.849], [8.023, 4.562, 10.589], [8.0, 4.133, 4.489], [10.302, 5.381, 8.45], [7.166, 6.274, 1.488], [7.543, 4.787, 7.336], [9.913, 1.155, 1.286], [0.154, 2.153, 9.998], [9.124, 1.314, 8.533], [7.859, 0.245, 5.985], [5.31, 3.093, 2.254], [8.982, 2.135, 3.169], [2.377, 6.495, 4.824], [2.206, 8.145, 9.667], [5.8, 9.957, 6.831], [8.194, 7.102, 7.867], [8.272, 8.513, 5.941], [4.113, 4.861, 4.691], [2.449, 1.027, 3.982], [5.81, 7.613, 9.682], [5.024, 0.709, 8.928]]}}, "run_times": ["melt and quenches on learned NEPs in LAMMPS, and an anneal on PET-MAD-S 1.6, 6 runs (100 atoms): 2,712 to 5,836 s each on 4 vCPUs (AMD EPYC, Intel Xeon).", "r²SCAN+rVV10 relaxation in VASP, 6 runs (100 atoms): 272 to 1,242 s each on 16 vCPUs (AMD EPYC, Intel Xeon).", "r²SCAN response to a field in VASP, with no result, 3 runs: 44 to 2,544 s each on 16 vCPUs (AMD EPYC, Intel Xeon).", "r²SCAN+rVV10 elastic constants in VASP, 6 runs (100 atoms): 727 to 1,568 s each on 16 vCPUs (AMD EPYC, Intel Xeon).", "HSE06 levels in VASP, 4 runs (100 atoms): 65 to 171 s each on 16 vCPUs (AMD EPYC, Intel Xeon).", "r²SCAN optical spectrum in VASP, 4 runs (100 atoms): 261 to 359 s each on 16 vCPUs (AMD EPYC, Intel Xeon).", "r²SCAN response to a field in VASP (100 atoms): 1,464 s on 16 vCPUs (AMD EPYC).", "r²SCAN+rVV10 force constants in VASP (100 atoms): 391 s on 16 vCPUs (AMD EPYC)."]}